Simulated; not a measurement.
{"formula": "BaCr2O4", "space_group": "Pmmn", "property": "altermagnetism and spin splitting", "method": {"name": "r²SCAN+U (U = 1 eV on Cr)", "program": "dft", "known_error": "Its classing of a given order agreed with a second analysis for all 137 antiferromagnets in our tests, and r²SCAN overstated the largest splitting by 40% in the one metal that we set against photoemission (Yang et al., arXiv:2405.12575)."}, "notes": ["These values belong to the calculated collinear order, which may well not be the real one, and another order would have others.", "A mean splitting is over a k-mesh with points where symmetry allows no splitting, which in our tests made it typically 5% too low, and can hide most of a small one.", "The remaining notes are on the crystal's structure and ground state.", "In our tests on oxides, the gap in r²SCAN with a U missed measured ones by 0.5 eV on average, and was about as often too wide as too narrow.", "r²SCAN+U can choose the wrong magnetic order, or give one to a crystal that really has none."], "caution": "The crystal's structure or ground state is in some doubt; see the notes after the results.", "structure": {"origin_choice": 2, "cell": {"a": 5.926, "b": 12.321, "c": 5.171}, "sites": [["Ba", "2a", 0.25, 0.25, 0.1323], ["Ba", "2b", 0.25, 0.75, 0.4437], ["Cr", "4c", 0, 0, 0], ["Cr", "4e", 0.25, 0.0052, 0.5022], ["O", "4e", 0.25, 0.086, 0.8311], ["O", "4e", 0.25, 0.5803, 0.1685], ["O", "8g", -0.0029, 0.0871, 0.3335]], "relaxed_in": "r²SCAN+U (U = 1 eV on Cr)", "starting_structure": "a measured one from the Crystallography Open Database"}, "values": {"is_altermagnet": true, "largest_spin_moment_within_a_sphere_μB": 2.42, "wave_type": "d", "mean_splitting_in_the_top_1_eV_of_filled_states_eV": 0.003, "mean_splitting_in_the_bottom_1_eV_of_empty_states_eV": 0.01, "largest_splitting_in_those_filled_states_eV": 0.023, "is_clearly_below_other_sorts_of_order": false, "best_other_order_less_best_altermagnet_meV_per_magnetic_atom": null}, "ground_state": {"method": "r²SCAN+U", "program": "dft", "energy_above_hull_meV_per_atom": 0, "magnetic_order": "antiferromagnetic"}, "notes_on_the_results": {"notes": ["In the calculated order, spins are opposed in all of the Cr1–Cr1 pairs at 2.96 Å and in all of the Cr2–Cr2 pairs at 2.97 Å. An element's sites are numbered as they come in the structure. The real crystal's pattern can be another.", "It is an altermagnet, of d-wave type. No translation or inversion takes one spin's atoms to the other's, but a twofold screw rotation does. So the two spins' bands are split, with a sign that changes across two surfaces through Γ. Of the orders that were searched, the best that isn't an altermagnet came out no higher than it. That compares the best order of each sort on the structure and k-points of the search's rougher runs, and so leaves out what each gains by relaxing. Some planes of its magnetic atoms lie 6.0 Å apart, and with the spins reversed in every other period across those it would be no altermagnet. With no atom moved, that order came out no higher than it.", "The splittings leave out spin–orbit coupling, and are between each band and the same band of the other spin at its k-point. The largest splitting found in the top 1 eV of the filled states is 0.023 eV, between −0.36 and −0.34 eV from the valence top, at a point near k = (0.33, 0.17, 0.5). Bands are paired in order of energy, which understates a splitting where they cross. Here k is in the reciprocal axes of the conventional cell.", "The remaining notes are on the crystal's structure and ground state.", "In its magnetic order, a distortion shifts atoms by up to 0.05 Å, which is averaged out in the structure that is given."]}, "run_times": {"this_property": ["r²SCAN+U single point, 2 runs (spin-polarised): 16 s (28 atoms, 36 k-points) and 24 s (56 atoms, 18 k-points) on 16 vCPUs (AMD EPYC)."]}}